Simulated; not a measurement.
{"formula": "Ag2InGaO4", "space_group": "P-3m1", "property": "surface energy and band edges", "of": {"face": "(1 1 -2 0)", "termination": "Ag2InGaO4, with Ag2InGaO4 at 1.56 Å beneath it as cut"}, "method": {"name": "r²SCAN on a slab, with HSE06 for the band edges that are marked so", "program": "dft", "known_error": "In our tests on ten faces, ionisation energies were on average 0.4 eV off in HSE06 and 0.8 in r²SCAN, and up to 1.1 and 1.7 too low (MgO), and seven faces' affinities 0.3 and 0.4 eV off on average, and up to 0.9 and 1.2; the surface energy is untested."}, "notes": ["The slab is bare and stoichiometric. A learned potential (PET-OMat) chose its cut and starting positions, from which r²SCAN relaxed it, with its middle held. A reconstruction may have been missed.", "The remaining notes are on the crystal's structure and ground state.", "r²SCAN puts Cu's and Ag's filled d levels too high, so such a compound's gap is typically 0.8 to 1.5 eV too narrow, and can close."], "values": {"surface_energy_J_per_m2": 0.79, "ionisation_energy_eV": 5.26, "electron_affinity_eV": 4.41, "ionisation_energy_hse06_eV": 5.82, "electron_affinity_hse06_eV": 4.07, "gap_at_face_eV": 0.85, "tensile_surface_stress_averaged_over_directions_N_per_m": 1.4, "outer_atoms_move_out_from_slab_middle_A": {"Ag": -0.13, "In": 0.27, "Ga": -0.63, "O": {"least": -0.33, "greatest": 0.36}}}, "structure": {"cell": {"a": 3.129, "c": 12.581}, "sites": [["Ag", "2d", "1/3", "2/3", 0.2575], ["In", "1a", 0, 0, 0], ["Ga", "1b", 0, 0, 0.5], ["O", "2d", "1/3", "2/3", 0.0915], ["O", "2d", "1/3", "2/3", 0.4242]], "relaxed_in": "r²SCAN", "starting_structure": "a calculated one from the Open Quantum Materials Database", "slab": {"atoms": 88, "thickness_A": 17.2, "surface_cell": {"a": 5.42, "b": 12.58, "gamma": 90.0}}}, "ground_state": {"method": "r²SCAN", "program": "dft", "energy_above_hull_meV_per_atom": 49, "magnetic_order": "none"}, "notes_on_the_results": {"notes": ["The cut breaks 5.9 Ga–O (2.04 Å) and 5.9 In–O (2.14 Å) bonds per nm², besides 11.7 Ag–Ag (3.13 Å) contacts, for the two new faces together."]}, "run_times": {"this_property": ["The learned potential PET-OMat, first guess at the structure, which DFT may not use (8 atoms): 9 s on 4 vCPUs (Intel Xeon).", "The learned potential PET-OMat, screening and relaxations of candidate slabs, 3 runs (at most 128 atoms): from 37 s (1 face) to 5.1 min (14 faces) on 16 vCPUs, summing to 6.8 min.", "r²SCAN relaxation in a fixed cell (32 atoms, 16 k-points, cell with vacuum, 5 steps): 22 s on 16 vCPUs (AMD EPYC).", "r²SCAN single point, 3 runs: from 15 s (8 atoms, 351 k-points) to 72 s (32 atoms, 27 k-points, cell with vacuum) on 4 vCPUs (Intel Xeon), summing to 2.0 min.", "r²SCAN relaxation in a fixed cell, 5 runs (cell with vacuum): from 24 s (56 atoms, 10 k-points, 4 steps) to 76 s (96 atoms, 8 k-points, 5 steps) on 16 vCPUs (AMD EPYC), summing to 4.1 min.", "r²SCAN single point, 11 runs: from 11 s (16 atoms, 195 k-points) to 2.9 min (48 atoms, 90 k-points, cell with vacuum) on 16 vCPUs (AMD EPYC), summing to 8.8 min.", "r²SCAN single point, 2 runs: 23 s (8 atoms, 351 k-points) and 37 s (32 atoms, 12 k-points, cell with vacuum) on 4 vCPUs (AMD EPYC).", "r²SCAN single point with band energies, 3 runs (cell with vacuum): from 47 s (48 atoms, 27 k-points, bands at 23 k-points) to 2.1 min (96 atoms, 15 k-points, bands at 17 k-points) on 16 vCPUs (AMD EPYC), summing to 4.4 min.", "r²SCAN single point with band energies (8 atoms, 225 k-points, bands at 1 k-point): 8 s on 4 vCPUs (AMD EPYC).", "HSE06 single point with band energies (8 atoms, 225 k-points, bands at 2 k-points): 15 s on 16 vCPUs (AMD EPYC).", "HSE06 single point, 3 runs (cell with vacuum): from 93 s (32 atoms, 12 k-points) to 3.9 min (64 atoms, 6 k-points) on 16 vCPUs (AMD EPYC), summing to 7.0 min.", "Together these used 8.7 vCPU-hours.", "These runs were for 4 cuts of its faces together."]}}